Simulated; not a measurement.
{"property": "adsorption energy", "adsorbate": "WF6", "adsorbate_name": "tungsten hexafluoride", "adsorbate_formula": "F6W", "surface": "graphite(0001)", "series": ["Adsorption of WF6 on layered materials, changing the material"], "definition": "The energy of the slab with one adsorbate, less those of the relaxed clean slab and the free adsorbate, so that a negative one means binding. It has no zero-point, thermal or spin–orbit term.", "method": "Plane-wave PAW DFT, with a dipole correction and Gaussian smearing of 0.2 eV, extrapolated to none. r²SCAN+rVV10 relaxed the slabs at a cutoff of 570 eV with a shifted 3×3 mesh. rev-vdW-DF2 and RPBE-D3 are self-consistent single points on those structures, at 510 eV. D3 is the dftd3 library's, with zero damping for RPBE. The free adsorbate is in a box, at Γ with 0.01 eV of smearing. The DFT code's cutoffs are the middle of a smooth edge, and its single points have its search for lower electronic states. The slab's runs have no spin, and that with the adsorbate was tested for a magnetic state.", "slab": "The slab was cut from the bulk crystal, with 3 sheets. The lowest 2 are held. Its cell has 150 C, and one adsorbate on one side, which is 0.77 per nm².", "search": "The learned potential PET-MAD with D3 and another learned potential proposed poses from 240 starts and 48 further moves. DFT took a few steps in 5 trials, and went on to relax 4. The search was for the whole molecule, and didn't look for its reactions, whose products may lie much lower. Starts were put in contact, so a barrier may lie between the gas and a structure here.", "known_errors": "Against 9 measured energies of hydrocarbons, N₂ and CO on graphite or graphene, r²SCAN+rVV10 passed our check. It missed them by 0.01 eV on average (3% of their mean), and changes between like cases by 0.02 eV (7%). The other methods' errors in the energies were 6% in rev-vdW-DF2 and 6% in RPBE-D3. None of those adsorbates had F or W, so this case counts as unchecked. In 76 adsorptions of molecules on silicon and, less often, its oxide and nitride, mostly weak ones, the mean differences from our values corrected to CCSD(T) were 8% (0.05 eV) for r²SCAN+rVV10, 10% for rev-vdW-DF2, 12% for ωB97M-V, 15% for RPBE-D3 and 17% for HSE06-D3. In 70 random cases, two searches that were at least as thorough as this one differed by over 0.05 eV in five (by up to 1.2 eV, or about 50%), and in a sixth only one of them found a minimum with the molecule whole. So a lower structure is missed in a few per cent or more. In 25 cases, 1.3 to 2 times the area moved the energy by 0.02 eV on average (1%), and 0.19 at most. In 27 cases on nine crystalline faces, a slab half as thick again moved it by 0.01 eV on average (1%) and 0.08 at most, but on rutile TiO₂(110) the thickness moved it by up to 0.3 eV (12%).", "adsorption_energy_eV": {"r²SCAN+rVV10": -0.39, "rev-vdW-DF2": -0.35, "RPBE-D3": -0.39}, "agreement": "The 3 functionals agree on the sign. They span 0.04 eV, or 10% of r²SCAN+rVV10's value.", "in_r²SCAN+rVV10": {"geometry": {"about": "A bond here is a distance within 0.4 Å of the sum of two covalent radii, or 0.3 Å with H.", "binding": "No atom of it is within bonding distance of the surface, and it has no ordinary hydrogen bond.", "pair_that_comes_nearest_to_a_bond_ang": {"adsorbate W to surface C": 4.0}, "height_of_its_lowest_F_over_the_outermost_C_ang": 2.89, "its_most_changed_bonds_free_and_adsorbed_ang": {"W–F": [[1.838, 1.853], [1.838, 1.853], [1.838, 1.853], [1.838, 1.844]]}, "largest_move_in_the_slab_but_for_H_ang": {"C": 0.1}, "shortest_distance_to_its_periodic_images_ang": 9.65}, "parts_of_the_energy_eV": {"straining_the_slab": 0.01, "straining_the_adsorbate": 0.01, "joining_the_two_in_those_shapes": -0.41}, "rVV10's_term_within_the_whole_eV": -0.25, "bader_charges_e": {"net_on_the_adsorbate's_atoms": -0.19}, "dipole_of_the_free_adsorbate_debye": 0.0, "work_function_clean_and_covered_eV": [4.29, 5.17], "structure": {"about": "In Å, from the slab's nearest atom, with z along the outward normal.", "cell_ang": [[12.274, 0.0, 0.0], [-6.137, 10.629, 0.0], [0.0, 0.0, 28.0]], "adsorbate": ["W -2.33 -1.42 3.99", "F -1.01 -2.17 5.04", "F -3.65 -0.66 2.92", "F -2.34 -2.92 2.91", "F -1.04 -0.66 2.90", "F -3.63 -2.17 5.06", "F -2.33 0.10 5.04"], "nearest_atoms_of_the_slab": ["C 0.00 0.00 0.00", "C 0.00 -1.42 0.00", "C -1.23 -3.54 0.00", "C -2.45 -4.25 0.00", "C -1.23 0.71 0.00", "C -1.23 -2.13 0.00", "C -3.68 0.71 0.01", "C -2.45 0.00 0.00", "C -4.91 0.00 0.01", "C -2.45 -1.42 0.00", "C -3.68 -3.54 0.01", "C -4.91 -1.42 0.01", "C -3.68 -2.13 0.00"]}}, "orbital_levels_from_the_vacuum_eV": {"about": "An empty level within 1.2 eV of the vacuum is left out.", "r²SCAN+rVV10": {"free_adsorbate": {"highest_filled": -11.17, "lowest_empty": -5.23}}}, "runs_below": "They are those on the slab with its adsorbate, and any that ran out of memory. The references' had like inputs, and are left out with their warnings. The first steps were stopped after six on purpose, which the DFT code can call a failure.", "run_times": ["relaxations with a learned potential, and not DFT (157 atoms): 35 s on one shared H100.", "search for poses with the learned potential PET-MAD-S 1.6.0 and D3 (157 atoms): 1,590 s on 16 vCPUs (Intel Xeon).", "r²SCAN+rVV10 first steps from several poses in the DFT code, 2 runs (157 atoms): 918 to 2,413 s each on 8 vCPUs (Intel Xeon).", "r²SCAN+rVV10 relaxation, 4 runs (157 atoms): 1,132 to 5,102 s each on 8 vCPUs (AMD EPYC, Intel Xeon).", "r²SCAN+rVV10 single point (157 atoms): 697 s on 16 vCPUs (AMD EPYC).", "rev-vdW-DF2 and RPBE single points (157 atoms): 202 s on 8 vCPUs (Intel Xeon)."]}